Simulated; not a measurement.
{"formula": "Cs2TaBr4F2", "space_group": "C2/m", "property": "electric field gradients and quadrupole couplings", "method": {"name": "r²SCAN+rVV10", "program": "dft", "known_error": "In our tests on 74 crystals, none a known magnet or with a U, 83 quadrupole couplings lay typically 10% from the measured ones, but small ones can be far off, and in four salts with nearly degenerate d orbitals Fe's Mössbauer splittings were mostly 1.6 to 3 times too large."}, "notes": ["The gradients are for atoms at rest. Vzz is the tensor's principal value of largest size. A coupling is the size of eQVzz/h, for the isotope's tabulated quadrupole moment Q (Stone, IAEA, INDC(NDS)-0833, 2021). A site's number counts its element's sites in the structure's order.", "Spin–orbit coupling is left out, which can move the gradients at and beside Ta. In our tests it moved some heavy elements' by next to nothing, and Bi's in Bi₂Se₃ by over half.", "The gradients are those of the magnetic state, whose order, uneven filling of the orbitals or slight distortion can give a site a gradient or an asymmetry that the structure's symmetry forbids. Where it makes a site's atoms differ, the largest is given. An NQR line leaves out the hyperfine field of that order, which would split it.", "The remaining notes are on the crystal's structure and ground state.", "Without a U, the gap in r²SCAN+rVV10 of a compound with moments on an open d shell can be several times too narrow.", "The magnetic orders were compared without spin–orbit coupling, which is strong on Ta, and can change which is lowest.", "r²SCAN+rVV10 can choose the wrong magnetic order, or give one to a crystal that really has none."], "structure": {"cell": {"a": 9.878, "b": 10.715, "c": 7.3, "beta": 132.3}, "sites": [["Cs", "4g", 0, 0.2112, 0], ["Ta", "2c", 0, 0, 0.5], ["Br", "4h", 0, 0.2436, 0.5], ["Br", "4i", 0.2869, 0, 0.9728], ["F", "4i", 0.1475, 0, 0.4183]], "relaxed_in": "r²SCAN+rVV10", "starting_structure": "a calculated one, made by putting other elements into a structure from the Materials Project or the Crystallography Open Database and relaxing it with the learned potential PET-OMat"}, "values": {"sites": {"Cs": {"Vzz_1e21_V_per_m2": -1.95, "asymmetry": 0.66, "isotope": "133Cs", "quadrupole_coupling_size_MHz": 0.162, "highest_NQR_line_MHz": 0.033}, "Ta": {"Vzz_1e21_V_per_m2": -25.0, "asymmetry": 0.07, "isotope": "181Ta", "quadrupole_coupling_size_MHz": 1913, "highest_NQR_line_MHz": 410}, "Br1": {"Vzz_1e21_V_per_m2": 19.4, "asymmetry": 0.34, "Vzz_axis": "along b (towards a neighbouring Ta)", "isotope": "79Br", "quadrupole_coupling_size_MHz": 145, "highest_NQR_line_MHz": 73.8}, "Br2": {"Vzz_1e21_V_per_m2": 19.6, "asymmetry": 0.26, "Vzz_axis": "towards a neighbouring Ta", "isotope": "79Br", "quadrupole_coupling_size_MHz": 146, "highest_NQR_line_MHz": 73.9}, "F": {"Vzz_1e21_V_per_m2": 2.04, "asymmetry": 0.18}}}, "ground_state": {"method": "r²SCAN+rVV10", "program": "dft", "energy_above_hull_meV_per_atom": 22, "magnetic_order": "antiferromagnetic"}, "notes_on_the_results": {"notes": ["By Löwdin's projections, Br1's p orbital along the axis of Vzz holds 1.68 electrons, and the two across it 1.83 each on average; Br2's p orbital along the axis of Vzz holds 1.68 electrons, and the two across it 1.83 each on average. These counts move charge from anions to cations, so they compare only between sites with like neighbours, and to about 0.03 electron. In our tests an imbalance of under 0.2 electron followed the gradient poorly."]}, "run_times": {"this_property": ["r²SCAN+rVV10 single point with electric field gradients (18 atoms, 64 k-points, spin-polarised): 35 s on 16 vCPUs (Intel Xeon).", "r²SCAN+rVV10 single point (18 atoms, 64 k-points, spin-polarised): 30 s on 16 vCPUs (Intel Xeon).", "Together these used 17 vCPU-minutes."]}}